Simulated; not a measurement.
{"fragment": "SiH4", "formula": "SiH4", "covered_by": "Si*, 21 in the cell, or 13.7 a nm²", "face": "NbSi₂(10-12)", "about": "Part of a network of reactions for the thermal atomic layer deposition of NbSi2 on itself. The slab was cut from the crystal at rev-vdW-DF2's lattice (a = 4.810, c = 6.607 Å), and is 7.6 Å thick, with its lowest 52% of atoms held and Si outermost. In rev-vdW-DF2 it had the lowest surface energy, by only 1 to 3%, of 24 endings of 6 low-index faces that aren't polar, each in its smallest cell, at chemical potentials midway between those of the film's equilibria with its two neighbouring solids. In rev-vdW-DF2's tests of this slab with Cl, CO and an adatom, a finer k-mesh than the energies' moved an energy of adsorption by up to 0.006 eV (0.5%), a wider cell (where the site was the same) by 0.01 eV (1.0%), and more held layers by 0.03 eV (2.5%), where the percentages are of those energies' mean size.", "method": "Plane-wave PAW DFT in our DFT code. rev-vdW-DF2 made the structures and vibrations, from starts that learned potentials proposed, and r²SCAN+rVV10, optB88-vdW and RPBE are single points on those structures. optB88-vdW is close kin to rev-vdW-DF2, so their agreement shows little. RPBE has no dispersion, so it binds large fragments too weakly, to the slab and to each other. A star marks what is adsorbed. Energies are electronic, with no zero-point energy unless they say so. PET-MAD ran with D3 dispersion. The slab is Nb27Si60, with its lowest 45 atoms held, in a cell of 1.53 nm² by 27.5 Å, with a dipole correction. Its k-mesh is 2×2 shifted for structures and 3×3 shifted for energies, which are extrapolated from a Gaussian smearing of 0.2 eV. Each energy had a search for lower electronic states. rev-vdW-DF2's also tested for a magnet, and the other methods have spin only where it found one. In a bond or a structure the slab's atoms are marked (s) and the layer's (l), and z is from the slab's highest atom under the layer alone. Atoms count as bonded within 1.22 times the sum of their covalent radii plus 0.1 Å, and hollows of different stacking aren't told apart. Wavenumbers are with the slab held still, so by the reduced mass the stretch of a bond to one of its atoms is too low, by up to about half where that atom is much the lighter. The layer is held still too, so the stretch of a heavy atom's bond to one of its light atoms can be several times too low. The layer serves as the surface. Its atoms stay near their places in the lowest arrangement found in which all touch the slab, and none of the slab's moves by over about 1.8 Å. Each energy is taken against that layer alone. Whatever the equation names is added to the whole layer. Whether such a layer would form, or last at a process's temperature, isn't tested here.", "the_layer_alone_in_rev-vdW-DF2": {"copies_by_their_bonds": {"Si to 1 Nb and 1 Si": 9, "Si to 1 Si": 4, "Si to 2 Nb and 2 Si": 2, "Si to 1 Nb and 3 Si": 2, "Si to 1 Nb and 2 Si": 2, "Si to 2 Nb and 1 Si": 1, "Si to 2 Si": 1}, "contacts_of_bonding_length_between_copies": {"Si–Si": 29}}, "known_errors": ["Against 9 binding energies of H, O and small molecules on Ru, Rh and Ir, derived from measurements, the mean absolute error was 0.33 eV (29% of the mean size) in rev-vdW-DF2, 0.49 (43%) in r²SCAN+rVV10, 0.33 (29%) in optB88-vdW and 0.29 (25%) in RPBE. In rev-vdW-DF2, all of them were too strong. RPBE's error is mostly that of NH₃ and two alkanes, which it binds too weakly or not at all. In rev-vdW-DF2, 7 differences between them of over 0.2 eV (0.61 on average) were 25% off, and 100% had the right sign. So rev-vdW-DF2 missed our pass mark (0.2 eV and 25%, with differences under 50% off and 85% right in sign). Trends between faces are barely tested. No measured case had a halogen, a precursor or a large ligand, or was on Mo or a compound.", "That check is of clean faces. Among spectators only two values were checked, water's binding among O on Ru and CO's barrier to burning among O on Rh (with 0.44 of a layer, against the measured 0.5), and the mean absolute error was 0.18 eV (20% of the mean size) in rev-vdW-DF2, 0.33 (37%) in r²SCAN+rVV10, 0.18 (21%) in optB88-vdW and 0.27 (30%) in RPBE. These are too few for a pass.", "A lower arrangement may exist. A fragment that is no step's reactant has seldom had such a start.", "Of 161 random states and tops on covered faces, a search twice as long from another seed found one lower by over 0.1 eV for 29 (18%), by 1.12 eV at most, and only a higher one for 25. It found one for 1 of the 2 that had none.", "In 14 random cases with no spin in the narrower cells, VASP's r²SCAN+rVV10 gave the saddles' heights over their two ends within 0.008 eV of this program's on average (1.0% of their mean size), and 0.04 eV at worst."], "search": "The learned potential PET-MAD relaxed 32 starts, and then 16 changes to the lowest. The starts brought the free molecule down onto the layer, so a lower form may lie behind a barrier. Another learned potential relaxed the lowest again, with more starts. DFT relaxed 5 of the proposed structures.", "reaction": "SiH4(g) → SiH4*", "its_energy_eV": {"covered": {"rev-vdW-DF2": -0.29, "r²SCAN+rVV10": -0.27, "optB88-vdW": -0.35, "RPBE": 0.14, "range": "0.49 eV, 187% of their mean size (0.08 eV without RPBE)", "signs": "differ, but only by RPBE's"}, "clean": {"rev-vdW-DF2": -0.85, "r²SCAN+rVV10": -0.91, "optB88-vdW": -0.69, "RPBE": -0.22}}, "rise_from_the_clean_face_eV": {"rev-vdW-DF2": 0.56, "r²SCAN+rVV10": 0.64, "optB88-vdW": 0.34, "RPBE": 0.36, "range": "0.30 eV, 63% of their mean size (0.30 eV without RPBE)", "signs": "agree"}, "in_rev-vdW-DF2": {"bonded": "no bond to the slab", "bonded_on_the_clean_face": "Si to 2 Nb and 1 Si; H to 1 Nb (×2)", "bonds_to_the_slab_Å": "none, and the nearest contact is 3.02 Å", "own_bonds_Å": {"Si1–H2": 1.49, "Si1–H3": 1.49, "Si1–H4": 1.49, "Si1–H5": 1.5}, "bader_charge_e": -0.03, "bader_charges_e": {"Si1": 2.61, "H2": -0.66, "H3": -0.66, "H4": -0.65, "H5": -0.67}, "work_function_eV": {"the_layer_alone": 4.68, "with_it": 4.64}, "wavenumbers_cm-1": "42 44 69 98 114 140 869 871 875 934 937 2140 2155 2163 2174", "structure_Å": "Si1 0.00 0.00 4.34; H2 -1.46 0.24 4.15; H3 0.28 -1.46 4.25; H4 0.43 0.52 5.67; H5 0.76 0.71 3.27"}, "notes": ["SiH4* is bound differently on the clean face (Si to 2 Nb and 1 Si; H to 1 Nb (×2)), so the two faces' values are of unlike states."], "doubts": ["Some of these results are doubtful; see the notes after them."], "notes_on_the_results": {"doubts": ["In rev-vdW-DF2 1 of 2 starts of SiH4* on the clean face didn't stay as they were. The lowest of those became SiH3* + H*, 0.02 eV below the given state, which may be short-lived."]}, "run_times": ["a search for a fragment's layers with the learned potential PET-MAD (120 atoms): 4,608 s on 16 vCPUs (AMD EPYC).", "anneals by molecular dynamics, and relaxations with a learned potential, and not DFT (108 atoms): 109 s on one shared H100.", "relaxations with a learned potential, and not DFT, 2 runs (108 to 113 atoms): 1 to 8 s each on one shared H100.", "rev-vdW-DF2 relaxation of a slab in our DFT code, 9 runs (108 to 113 atoms): 69 to 742 s each on 16 vCPUs (AMD EPYC, Intel Xeon).", "rev-vdW-DF2 single point on a slab in our DFT code, with a search for lower electronic states, 4 runs (108 to 113 atoms): 25 to 227 s each on 16 vCPUs (AMD EPYC).", "a search for a fragment's poses with the learned potential PET-MAD (113 atoms): 215 s on 16 vCPUs (AMD EPYC).", "r²SCAN+rVV10 single point on a slab in our DFT code, with a search for lower electronic states, 2 runs (108 to 113 atoms): 249 to 526 s each on 16 vCPUs (AMD EPYC, Intel Xeon).", "optB88-vdW single point on a slab in our DFT code, with a search for lower electronic states, 2 runs (108 to 113 atoms): 57 to 140 s each on 16 vCPUs (AMD EPYC, Intel Xeon).", "RPBE single point on a slab in our DFT code, with a search for lower electronic states, 2 runs (108 to 113 atoms): 41 to 109 s each on 16 vCPUs (AMD EPYC, Intel Xeon).", "rev-vdW-DF2 force constants of an adsorbate by finite differences in our DFT code (113 atoms): 864 s on 16 vCPUs (Intel Xeon)."]}